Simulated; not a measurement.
{"formula": "Ag2CdGeTe3Se", "space_group": "Cm", "property": "spin–orbit splittings at the band edges", "method": {"name": "r²SCAN with spin–orbit coupling", "program": "dft", "known_error": "In our tests on 11 semiconductors with no atom heavier than tellurium, r²SCAN's split-off energies were typically 5% under the measured ones (in Carrier and Wei, arXiv:cond-mat/0403409), while its gaps are usually too narrow, and its spin splittings have had only one test against measurement (Sakano et al., arXiv:1205.3005)."}, "notes": ["The bands, and so the gap, were made self-consistent with spin–orbit coupling, with no atom moved.", "Coordinates of k are in the reciprocal axes of the conventional cell.", "The remaining notes are on the crystal's structure and ground state.", "The ground state's two gaps alone don't show whether spin–orbit coupling has inverted the bands.", "r²SCAN+rVV10 puts Cu's and Ag's filled d levels too high, so such a compound's gap is typically 0.6 to 1.1 eV too narrow, and can close.", "With spin–orbit coupling a gap in r²SCAN+rVV10 is usually too narrow, unless the bands are inverted, so it needn't be nearer the real one than the gap without."], "caution": "Some of these results are doubtful; see the notes after them.", "structure": {"cell": {"a": 8.714, "b": 8.848, "c": 7.561, "beta": 124.39}, "sites": [["Ag", "4b", 0, 0.2339, 0], ["Cd", "2a", 0.5094, 0, 0.4776], ["Ge", "2a", 0.0196, 0, 0.4802], ["Te", "2a", 0.6554, 0, 0.2217], ["Te", "4b", 0.1229, 0.234, 0.7317], ["Se", "2a", 0.1312, 0, 0.2537]], "relaxed_in": "r²SCAN+rVV10", "starting_structure": "a calculated one from the Open Quantum Materials Database"}, "values": {"r²SCAN_gap_without_the_coupling_eV": 0.25, "r²SCAN_gap_with_the_coupling_eV": 0.14, "valence_top_at": "near k = (0, 0.06, 0)", "conduction_bottom_at": "near k = (0.01, 0, 0.02)", "valence_spin_splitting_meV": 120, "valence_spin_splitting_coefficient_α_eV_Å": 3.1, "conduction_spin_splitting_meV": 70, "conduction_spin_splitting_coefficient_α_eV_Å": 2.0}, "ground_state": {"method": "r²SCAN+rVV10", "program": "dft", "energy_above_hull_meV_per_atom": 27, "magnetic_order": "none"}, "notes_on_the_results": {"notes": ["In so narrow a gap the coupling may have inverted the bands, which this calculation doesn't check.", "r²SCAN's gap with the coupling, 0.14 eV, is well under HSE06's with spin–orbit coupling, 0.47, which can make the spin splittings many times too large.", "Without the coupling, neither edge is a threefold level that lies clear of the other bands, so no split-off energy is given.", "Spins at the valence edge: the band's two branches lie 117 meV apart. The edge lies 0.044 Å⁻¹ from Γ, where time reversal makes them meet, and 74 meV higher than the band there. Near Γ they part by 2αk, with a linear coefficient α of 3.10 eV Å along [0 1 0], 0.52 roughly along [3 0 2], and next to nothing at right angles to both. The spins keep mostly to one axis, along [2 0 −3]. Their component along it makes up 100% of their squared length, with each direction of k weighted by its splitting squared. By the same measure, Rashba's pattern makes up 49%.", "Spins at the conduction edge: the band's two branches lie 70 meV apart. The edge lies 0.020 Å⁻¹ from Γ, where time reversal makes them meet, and 20 meV lower than the band there. Near Γ they part by 2αk, with a linear coefficient α of 2.02 eV Å roughly along [1 0 1], 1.72 along [0 1 0], and next to nothing at right angles to both. The spins circle round the point at right angles to k, in Rashba's pattern. Their component along any one axis makes up at most 59% of their squared length, with each direction of k weighted by its splitting squared. By the same measure, Rashba's pattern makes up 92%."]}, "run_times": {"this_property": ["r²SCAN single point, 2 runs (8 atoms): 9 s (36 k-points) and 26 s (180 k-points) on 4 vCPUs (AMD EPYC).", "r²SCAN single point with band energies (8 atoms, 100 k-points, bands at 147 k-points): 17 s on 16 vCPUs (AMD EPYC).", "r²SCAN single point with band energies, 2 runs (8 atoms, 100 k-points): 19 s (bands at 13 k-points) and 22 s (bands at 30 k-points) on 4 vCPUs (AMD EPYC).", "r²SCAN+SOC single point with band energies (8 atoms, 75 k-points, with a search for the band edges over many further k-points): 55 s on 16 vCPUs (AMD EPYC).", "Together these used 24 vCPU-minutes."]}}